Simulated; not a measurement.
{"formula": "RbAg2CuSe2", "space_group": "Pnnm", "property": "spin–orbit splittings at the band edges", "method": {"name": "r²SCAN with spin–orbit coupling", "program": "dft", "known_error": "In our tests on 11 semiconductors with no atom heavier than tellurium, r²SCAN's split-off energies were typically 5% under the measured ones (in Carrier and Wei, arXiv:cond-mat/0403409), while its gaps are usually too narrow, and its spin splittings have had only one test against measurement (Sakano et al., arXiv:1205.3005)."}, "notes": ["The bands, and so the gap, were made self-consistent with spin–orbit coupling, with no atom moved.", "The crystal has an inversion, which with time reversal keeps every level twofold, so no band's spins are split.", "Coordinates of k are in the reciprocal axes of the conventional cell.", "The remaining notes are on the crystal's structure and ground state.", "r²SCAN+rVV10 puts Cu's and Ag's filled d levels too high, so such a compound's gap is typically 0.6 to 1.1 eV too narrow, and can close."], "structure": {"cell": {"a": 7.193, "b": 9.275, "c": 4.572}, "sites": [["Rb", "2a", 0, 0, 0], ["Ag", "4g", 0.4639, 0.1588, 0], ["Cu", "2c", 0, 0.5, 0], ["Se", "4g", 0.2186, 0.6758, 0]], "relaxed_in": "r²SCAN+rVV10", "starting_structure": "a calculated one from the Alexandria database"}, "values": {"r²SCAN_gap_without_the_coupling_eV": 0.84, "r²SCAN_gap_with_the_coupling_eV": 0.8, "valence_top_at": "Γ", "conduction_bottom_at": "zone-boundary point k = (0, 0.5, 0.5)", "valence_spin_splitting_meV": 0, "valence_spin_splitting_coefficient_α_eV_Å": 0, "conduction_spin_splitting_meV": 0, "conduction_spin_splitting_coefficient_α_eV_Å": 0}, "ground_state": {"method": "r²SCAN+rVV10", "program": "dft", "energy_above_hull_meV_per_atom": 73, "magnetic_order": "none"}, "notes_on_the_results": {"notes": ["Without the coupling, neither edge is a threefold level that lies clear of the other bands, so no split-off energy is given."]}, "run_times": {"this_property": ["r²SCAN single point, 2 runs (12 atoms): 15 s (36 k-points) and 30 s (120 k-points) on 4 vCPUs (Intel Xeon).", "r²SCAN single point with band energies (12 atoms, 90 k-points, bands at 105 k-points): 26 s on 16 vCPUs (Intel Xeon).", "r²SCAN single point with band energies, 3 runs (12 atoms, 90 k-points): from 25 s (bands at 15 k-points) to 36 s (bands at 27 k-points) on 4 vCPUs (Intel Xeon), summing to 87 s.", "r²SCAN+SOC single point with band energies (12 atoms, 48 k-points, with a search for the band edges over many further k-points): 28 s on 16 vCPUs (Intel Xeon).", "Together these used 23 vCPU-minutes."]}}